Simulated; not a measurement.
{"series": "Ions by the loss of Cl from MCl2(cod), in the gas", "what_changes": "the central atom, M", "about": "These values are gathered from the members' own records, and the series may have further members that aren't given here. A pair of members is compared in the methods that have both. The methods disagree on it if two put it in opposite orders, each by more than any stated margin, and it's otherwise too close to tell if one is within that margin. Signs are counted likewise. A percentage is null where the mean size is within the margin. Agreement between methods doesn't show that they're right.", "quantities": [{"quantity": "the threshold at 0 K of dissociative attachment, with the electron on what is lost, in eV", "methods_and_checks": ["A threshold is the least energy that an electron has to bring for the parts at rest, with no barrier or resonance calculated, and a negative one means that the step gives out energy. Single points in PySCF, in a triple-zeta basis with diffuse functions (quadruple zeta for CCSD(T)), on ωB97X-D3(BJ) structures, with a shared spin–orbit shift and, unless the value is vertical, zero-point energy. A member may never have been made. Each ion has the lowest form that any start reached. Other isomers weren't searched for, and may lie lower. Thresholds of attachment aren't checked against measurements."], "members": [{"member": "e⁻ + NiCl2(cod) → NiCl(cod) + Cl⁻", "ωB97M-V": -0.83, "PBE0-D3(BJ)": -0.83, "r²SCAN-D4": -0.91, "B2GP-PLYP-D3(BJ)": -1.46}, {"member": "e⁻ + PdCl2(cod) → PdCl(cod) + Cl⁻", "ωB97M-V": -0.77, "PBE0-D3(BJ)": -0.6, "r²SCAN-D4": -0.45, "B2GP-PLYP-D3(BJ)": -0.49}, {"member": "e⁻ + PtCl2(cod) → PtCl(cod) + Cl⁻", "ωB97M-V": 0.04, "PBE0-D3(BJ)": 0.15, "r²SCAN-D4": 0.16, "B2GP-PLYP-D3(BJ)": 0.2}], "agreement": {"margin": 0.05, "all methods": {"on_each_member's_sign": {"agree": 2, "disagree": 0, "too_close_to_tell": 1}, "on_each_pair's_order": {"agree": 3, "disagree": 0}}, "PBE0-D3(BJ) against ωB97M-V": {"on_each_member's_sign": {"agree": 2, "disagree": 0, "too_close_to_tell": 1}, "on_each_pair's_order": {"agree": 3, "disagree": 0}, "mean_difference": 0.0933, "mean_absolute_difference_as_percent_of_the_mean_size": 17.1, "mean_absolute_difference_in_changes_between_members_as_percent_of_their_mean_size": 19.5}, "r²SCAN-D4 against ωB97M-V": {"on_each_member's_sign": {"agree": 2, "disagree": 0, "too_close_to_tell": 1}, "on_each_pair's_order": {"agree": 3, "disagree": 0}, "mean_difference": 0.12, "mean_absolute_difference_as_percent_of_the_mean_size": 31.7, "mean_absolute_difference_in_changes_between_members_as_percent_of_their_mean_size": 46.0}, "B2GP-PLYP-D3(BJ) against ωB97M-V": {"on_each_member's_sign": {"agree": 2, "disagree": 0, "too_close_to_tell": 1}, "on_each_pair's_order": {"agree": 3, "disagree": 0}, "mean_difference": -0.0633, "mean_absolute_difference_as_percent_of_the_mean_size": 65.2, "mean_absolute_difference_in_changes_between_members_as_percent_of_their_mean_size": 104.6}}}, {"quantity": "the threshold at 0 K of dissociative ionisation, in eV", "methods_and_checks": ["A threshold is the least energy that an electron has to bring for the parts at rest, with no barrier or resonance calculated, and a negative one means that the step gives out energy. Single points in PySCF, in a triple-zeta basis with diffuse functions (quadruple zeta for CCSD(T)), on ωB97X-D3(BJ) structures, with a shared spin–orbit shift and, unless the value is vertical, zero-point energy. A member may never have been made. Each ion has the lowest form that any start reached. Other isomers weren't searched for, and may lie lower. The check that follows covers only the members that are marked as within it. On 16 measured thresholds of dissociative ionisation (of halomethanes, three hydrides and three carbonyls), ωB97M-V is off by a mean of 0.25 eV (2.1%), which passes the limit of 3% that was set beforehand, as do its trends."], "members": [{"member": "e⁻ + NiCl2(cod) → NiCl(cod)⁺ + Cl + 2 e⁻", "note": "The methods disagree on the spin of NiCl(cod)⁺: the singlet is lower in r²SCAN-D4, by up to 0.02 eV. The relaxed NiCl(cod)⁺ is taken as the triplet in every method.", "ωB97M-V": 10.11, "PBE0-D3(BJ)": 9.99, "r²SCAN-D4": 10.12, "B2GP-PLYP-D3(BJ)": 10.03}, {"member": "e⁻ + PdCl2(cod) → PdCl(cod)⁺ + Cl + 2 e⁻", "ωB97M-V": 9.98, "PBE0-D3(BJ)": 9.9, "r²SCAN-D4": 10.01, "B2GP-PLYP-D3(BJ)": 9.91}, {"member": "e⁻ + PtCl2(cod) → PtCl(cod)⁺ + Cl + 2 e⁻", "ωB97M-V": 10.39, "PBE0-D3(BJ)": 10.31, "r²SCAN-D4": 10.37, "B2GP-PLYP-D3(BJ)": 10.32}], "agreement": {"margin": 0.05, "all methods": {"on_each_member's_sign": {"agree": 3, "disagree": 0}, "on_each_pair's_order": {"agree": 3, "disagree": 0}}, "PBE0-D3(BJ) against ωB97M-V": {"on_each_member's_sign": {"agree": 3, "disagree": 0}, "on_each_pair's_order": {"agree": 3, "disagree": 0}, "mean_difference": -0.0933, "mean_absolute_difference_as_percent_of_the_mean_size": 0.9, "mean_absolute_difference_in_changes_between_members_as_percent_of_their_mean_size": 9.8}, "r²SCAN-D4 against ωB97M-V": {"on_each_member's_sign": {"agree": 3, "disagree": 0}, "on_each_pair's_order": {"agree": 3, "disagree": 0}, "mean_difference": 0.00667, "mean_absolute_difference_as_percent_of_the_mean_size": 0.2, "mean_absolute_difference_in_changes_between_members_as_percent_of_their_mean_size": 12.2}, "B2GP-PLYP-D3(BJ) against ωB97M-V": {"on_each_member's_sign": {"agree": 3, "disagree": 0}, "on_each_pair's_order": {"agree": 3, "disagree": 0}, "mean_difference": -0.0733, "mean_absolute_difference_as_percent_of_the_mean_size": 0.7, "mean_absolute_difference_in_changes_between_members_as_percent_of_their_mean_size": 2.4}}}, {"quantity": "the threshold at 0 K of dissociative attachment, with the electron on what remains, in eV", "methods_and_checks": ["A threshold is the least energy that an electron has to bring for the parts at rest, with no barrier or resonance calculated, and a negative one means that the step gives out energy. Single points in PySCF, in a triple-zeta basis with diffuse functions (quadruple zeta for CCSD(T)), on ωB97X-D3(BJ) structures, with a shared spin–orbit shift and, unless the value is vertical, zero-point energy. A member may never have been made. Each ion has the lowest form that any start reached. Other isomers weren't searched for, and may lie lower. Thresholds of attachment aren't checked against measurements."], "members": [{"member": "e⁻ + NiCl2(cod) → NiCl(cod)⁻ (rearranged) + Cl", "note": "NiCl(cod)⁻ has 2 stretched or broken Ni–C bonds (2.83, 3.08 Å). So this value isn't comparable with an intact ion's. The methods disagree on the form of NiCl(cod)⁻: another is lower in r²SCAN-D4 and B2GP-PLYP-D3(BJ), by up to 0.57 eV. The double hybrid lies 1.02 eV outside the other functionals' range for this value. Either side may be wrong, as where one determinant describes a species badly.", "ωB97M-V": 2.16, "PBE0-D3(BJ)": 2.11, "r²SCAN-D4": 1.78, "B2GP-PLYP-D3(BJ)": 0.76}, {"member": "e⁻ + PdCl2(cod) → PdCl(cod)⁻ (rearranged) + Cl", "note": "PdCl(cod)⁻ has 2 stretched or broken Pd–C bonds (4.76, 4.97 Å). So this value isn't comparable with an intact ion's.", "ωB97M-V": 0.94, "PBE0-D3(BJ)": 1.09, "r²SCAN-D4": 1.3, "B2GP-PLYP-D3(BJ)": 0.88}, {"member": "e⁻ + PtCl2(cod) → PtCl(cod)⁻ (rearranged) + Cl", "note": "PtCl(cod)⁻ has 2 stretched or broken Pt–C bonds (3.19, 3.45 Å). So this value isn't comparable with an intact ion's.", "ωB97M-V": 1.86, "PBE0-D3(BJ)": 1.98, "r²SCAN-D4": 2.07, "B2GP-PLYP-D3(BJ)": 1.8}], "agreement": {"margin": 0.05, "all methods": {"on_each_member's_sign": {"agree": 3, "disagree": 0}, "on_each_pair's_order": {"agree": 1, "disagree": 2}}, "PBE0-D3(BJ) against ωB97M-V": {"on_each_member's_sign": {"agree": 3, "disagree": 0}, "on_each_pair's_order": {"agree": 3, "disagree": 0}, "mean_difference": 0.0733, "mean_absolute_difference_as_percent_of_the_mean_size": 6.5, "mean_absolute_difference_in_changes_between_members_as_percent_of_their_mean_size": 16.4}, "r²SCAN-D4 against ωB97M-V": {"on_each_member's_sign": {"agree": 3, "disagree": 0}, "on_each_pair's_order": {"agree": 2, "disagree": 1}, "mean_difference": 0.0633, "mean_absolute_difference_as_percent_of_the_mean_size": 19.2, "mean_absolute_difference_in_changes_between_members_as_percent_of_their_mean_size": 60.7}, "B2GP-PLYP-D3(BJ) against ωB97M-V": {"on_each_member's_sign": {"agree": 3, "disagree": 0}, "on_each_pair's_order": {"agree": 1, "disagree": 2}, "mean_difference": -0.507, "mean_absolute_difference_as_percent_of_the_mean_size": 30.6, "mean_absolute_difference_in_changes_between_members_as_percent_of_their_mean_size": 109.8}}}]}